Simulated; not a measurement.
{"formula": "LaAg2BiO2S2", "space_group": "P4mm", "property": "band gap", "method": {"name": "HSE06, without phonons or spin–orbit coupling, but for the values that name the coupling", "program": "dft", "known_error": "In our tests on 56 compounds of Tl, Pb or Bi, HSE06 without spin–orbit coupling missed the measured gap by 0.5 eV on average, and was usually too wide."}, "notes": ["The change that spin–orbit coupling makes to the gap is from HSE06 made self-consistent with it.", "In our tests on 16 gaps under 4 eV, HSE06 with the coupling was 0.2 eV narrower than measured on average, and it can be 1 eV narrower in an ionic crystal."], "structure": {"cell": {"a": 4.009, "c": 9.15}, "sites": [["Ag", "2c", 0.5, 0, 0], ["La", "1a", 0, 0, 0.3606], ["Bi", "1b", 0.5, 0.5, 0.6311], ["O", "2c", 0.5, 0, 0.5055], ["S", "1a", 0, 0, 0.8138], ["S", "1b", 0.5, 0.5, 0.2036]], "relaxed_in": "r²SCAN", "starting_structure": "a calculated one from the Open Quantum Materials Database"}, "values": {"band_gap_eV": 1.55, "gap_type": "indirect", "valence_top_at": "R", "conduction_bottom_at": "Z", "least_direct_gap_eV": 1.65, "least_direct_gap_at": "Z", "band_gap_with_spin_orbit_eV": 1.34, "least_direct_gap_with_spin_orbit_eV": 1.44}, "ground_state": {"method": "r²SCAN", "program": "dft", "energy_above_hull_meV_per_atom": 48, "band_gap_eV": 1.04, "band_gap_with_spin_orbit_eV": 0.85, "magnetic_order": "none"}, "run_times": {"this_property": ["HSE06 single point with band energies, 2 runs (8 atoms): 9 s (32 k-points, bands at 1 k-point) and 20 s (147 k-points, bands at 4 k-points) on 16 vCPUs (AMD EPYC).", "HSE06+SOC single point with band energies (8 atoms, 32 k-points, bands at 1 k-point): 49 s on 16 vCPUs (AMD EPYC).", "Together these used 21 vCPU-minutes."]}}